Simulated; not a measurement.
{"formula": "MgHgSe2", "space_group": "Cm", "property": "Bader charges", "method": {"name": "r²SCAN+rVV10, with Bader's analysis of the density", "program": "our DFT code", "known_error": "In our tests on over 100 crystals, our DFT code's and VASP's mean charges of an element differed by 0.01 e in the median, and by about 0.3 e at most, in perchlorates, where our DFT code's match a calculation with all the electrons."}, "notes": ["Sites are numbered by element in the order of the structure's list, and are given only where an element's atoms differ by 0.05 e or more.", "A Bader charge is not an oxidation state: in a salt it's usually smaller, and in an alloy it also counts how the atoms share the space.", "Our own script averages the atoms' charges, and gives any maximum of the density on a bond between two like atoms of a non-metal or metalloid to those atoms.", "The values leave out spin–orbit coupling.", "The remaining notes are on the crystal's structure and ground state.", "Without spin–orbit coupling, a narrow gap in r²SCAN+rVV10 of a compound of Sb, Te, Hg or Tl can be too wide as well as too narrow."], "values": {"mean_charges_e": {"Mg": 1.65, "Hg": 0.44, "Se": -1.04}, "charges_of_unlike_sites_e": {"Se1": -1.04, "Se2": -0.75, "Se3": -1.05, "Se4": -1.33}, "mean_basin_volumes_Å3": {"Mg": 6.8, "Hg": 26.9, "Se": 38.0}}, "structure": {"cell": {"a": 14.17, "b": 4.289, "c": 7.339, "beta": 100.29}, "sites": [["Mg", "2a", 0, 0, 0], ["Mg", "2a", 0.2525, 0, 0.7483], ["Hg", "2a", 0.5027, 0, 0.5032], ["Hg", "2a", 0.75, 0, 0.2372], ["Se", "2a", 0.0693, 0, 0.7], ["Se", "2a", 0.3118, 0, 0.4379], ["Se", "2a", 0.5585, 0, 0.1754], ["Se", "2a", 0.8164, 0, 0.9197]], "relaxed_in": "r²SCAN+rVV10", "starting_structure": "a calculated one from the Alexandria database"}, "ground_state": {"method": "r²SCAN+rVV10", "program": "our DFT code", "energy_above_hull_meV_per_atom": 35, "magnetic_order": "none"}, "run_times": {"this_property": ["Our DFT code, r²SCAN+rVV10 single point with Bader charges (8 atoms, 200 k-points): 47 s on 4 vCPUs (AMD EPYC)."]}}